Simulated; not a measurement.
{"formula": "SrYGa4", "space_group": "I-4m2", "property": "electric field gradients and quadrupole couplings", "method": {"name": "r²SCAN", "program": "dft", "known_error": "In our tests on 74 crystals, 83 quadrupole couplings of various elements lay typically 10% from the measured ones, and within 25% four times in five, though small ones can be far off."}, "notes": ["The gradients are for atoms at rest. Vzz is the tensor's principal value of largest size. A coupling is the size of eQVzz/h, for the isotope's tabulated quadrupole moment Q (Stone, IAEA, INDC(NDS)-0833, 2021). A site's number counts its element's sites in the structure's order."], "caution": "Some of these results are doubtful; see the notes after them.", "structure": {"cell": {"a": 4.266, "c": 15.011}, "sites": [["Sr", "2a", 0, 0, 0], ["Y", "2c", 0, 0.5, 0.25], ["Ga", "4e", 0, 0, 0.4139], ["Ga", "4f", 0, 0.5, 0.6694]], "relaxed_in": "r²SCAN", "starting_structure": "a calculated one from the Alexandria database"}, "values": {"sites": {"Sr": {"Vzz_1e21_V_per_m2": -0.69, "asymmetry": 0.0, "isotope": "87Sr", "quadrupole_coupling_size_MHz": 5.08, "highest_NQR_line_MHz": 0.847}, "Y": {"Vzz_1e21_V_per_m2": -1.4, "asymmetry": 0.0}, "Ga1": {"Vzz_1e21_V_per_m2": 2.53, "asymmetry": 0.23, "Vzz_axis": "at right angles to c", "isotope": "69Ga", "quadrupole_coupling_size_MHz": 10.5, "highest_NQR_line_MHz": 5.28}, "Ga2": {"Vzz_1e21_V_per_m2": 2.59, "asymmetry": 0.17, "Vzz_axis": "at right angles to c", "isotope": "69Ga", "quadrupole_coupling_size_MHz": 10.7, "highest_NQR_line_MHz": 5.38}}}, "ground_state": {"method": "r²SCAN", "program": "dft", "energy_above_hull_meV_per_atom": 67, "magnetic_order": "none"}, "notes_on_the_results": {"notes": ["By Löwdin's projections, Ga1's p orbital along the axis of Vzz holds 0.80 electrons, and the two across it 0.75 each on average; Ga2's p orbital along the axis of Vzz holds 0.84 electrons, and the two across it 0.78 each on average. These counts move charge from anions to cations, so they compare only between sites with like neighbours, and to about 0.03 electron. In our tests an imbalance of under 0.2 electron followed the gradient poorly.", "At Sr and Y, a coarser mesh of k-points may change the gradient by up to a quarter, or by 0.04 × 10²¹ V/m² where it is small."]}, "run_times": {"this_property": ["r²SCAN single point with electric field gradients (6 atoms, 3,087 k-points): 10 s on 16 vCPUs (AMD EPYC).", "r²SCAN single point with electric field gradients (6 atoms, 1,728 k-points): 47 s on 4 vCPUs (Intel Xeon).", "r²SCAN single point (6 atoms, 800 k-points): 27 s on 4 vCPUs (Intel Xeon).", "Together these used 7.6 vCPU-minutes."]}}